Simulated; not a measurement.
{"formula": "EuTc2O8", "space_group": "P-3m1", "property": "optical response and colour of a metal", "method": {"name": "r²SCAN+rVV10", "program": "dft", "known_error": "In our tests on 21 metals, its reflectance near 633 nm missed the measured one by 4 percentage points in the median, but by 19 to 28 in copper, TiN and AuAl₂, and in an earlier test by 38 in VN."}, "notes": ["The spectrum is that of independent particles, without local fields or spin–orbit coupling. The free electrons' damping isn't calculated, but taken as 0.1 eV. The transitions between bands are smeared by 0.1 eV, and their lifetimes, which would smooth peaks and dips, are left out.", "A reflectance is a flat surface's at normal incidence, and the colour is that of its mirror reflection in daylight. They and ε are means over polarisations. The film is free-standing and has that mean ε, and the sunlight is AM1.5G. The sphere is far smaller than the wavelength, and a value for a range is a mean over photon energy.", "These are the figures of the magnetic order that is given, and can change much with that order. The plasma energy and colour can be far off if the moments are false. Local fields would change ε most for light polarised perpendicular to its layers. r²SCAN+rVV10 misplaces the f levels of Eu, so the transitions from or to them are unreliable.", "The remaining notes are on the crystal's structure and ground state.", "r²SCAN can make the volume of a compound of divalent Eu 5% too small."], "caution": "Some of these results are doubtful; see the notes after them.", "structure": {"cell": {"a": 6.366, "c": 4.9}, "sites": [["Eu", "1a", 0, 0, 0], ["Tc", "2d", "1/3", "2/3", 0.3637], ["O", "2d", "1/3", "2/3", 0.7095], ["O", "6i", 0.1841, 0.8159, 0.2555]], "relaxed_in": "r²SCAN+rVV10", "starting_structure": "a guess, made by putting other elements into another crystal's structure, and relaxing or resizing it with learned potentials"}, "values": {"unscreened_plasma_energy_of_free_electrons_eV": null, "polarisation_of_plasmon_and_onset": "none, as they are those of the mean ε", "lowest_plasmon_eV": null, "interband_onset_eV": null, "reflectance_percent": {"450 nm": 13, "550 nm": 17, "633 nm": 14, "650 nm": 13}, "permittivity_at_633_nm": {"ε1": 4.8, "ε2": 0.09}, "interband_ε2": {"0.5 eV": 11, "0.75 eV": 8.6, "1 eV": 3.3, "1.25 eV": 0.87, "1.5 eV": 0.0, "2 eV": 0.12, "3 eV": 0.39, "5 eV": 3.6}, "colour_CIELAB": {"L*": 47, "a*": -6, "b*": 4, "C*": 7}, "sunlight_absorbed_by_an_opaque_piece_percent": 83, "daylight_through_a_10_nm_film_percent": 88, "width_of_hyperbolic_range_eV": 0.0, "absorption_of_a_small_sphere_in_water_um2_per_um3": {"400 to 700 nm": 2.5, "700 to 1350 nm": 5.2}, "mean_interband_ε2_from_800_to_2500_nm": 4.2}, "ground_state": {"method": "r²SCAN+rVV10", "program": "dft", "energy_above_hull_meV_per_atom": 6, "magnetic_order": "ferromagnetic", "kind_of_order_is_decided_in_this_method": false}, "notes_on_the_results": {"notes": ["In this method it is a semimetal, whose few free carriers depend on how the Fermi level is smeared. Their plasma energy comes out about 0.5 eV (0.5 across c and 0.4 along c), which is too rough to count as a value, and the plasmon gets none either.", "Up to 8 eV, the mean ε₂ of the transitions between bands has 5 peaks, of which the lowest in energy and the most prominent are 12 at 0.4 eV, 1.6 at 2.5 eV, 9.6 at 4.5 eV and 7.4 at 7.8 eV. It is already over 1 at 0.3 eV, the lowest energy that is looked at, so no onset is given. But it falls under 1 higher up. Counting only energies below 5 eV, it stays there longest from 1.24 eV, and that stretch ends at 2.31 eV.", "Between 0.5 and 5 eV, a small sphere of it in water absorbs with its most prominent peak at 1.04 eV, where its cross-section for each volume is 17 μm² per μm³ and ε is −1.3 + 3.1i for the polarisation that absorbs most. By 5 eV that cross-section has risen further, to 71. The sphere's plasmon needs ε₁ near −3.5 and a small ε₂.", "From 0.80 eV to 1.17 eV, ε₁ is negative for one polarisation and positive for another, and that is the widest of several such stretches. But to count as hyperbolic it has to be larger in size than ε₂ in both, and no such range is 0.05 eV wide. Within that stretch it comes nearest at 1.00 eV, where ε is −1.7 + 3.9i across c and 3.7 + 2.0i along c.", "The remaining notes are on the crystal's structure and ground state.", "The crystal's relaxation moved far from the starting structure.", "The magnetic order is undecided, since the lowest states are too close to rank with confidence.", "r²SCAN puts europium's filled 4f states too high, which often closes a gap, and then makes its magnetic order unreliable. In that functional the crystal's electrons nearly fill whole bands, so the real one may well be a semiconductor.", "r²SCAN+rVV10 can choose the wrong magnetic order in a metal."]}, "run_times": {"this_property": ["r²SCAN+rVV10 single point with independent-particle optics (11 atoms, 576 k-points, 128 bands, k·p interpolation between the k-points, spin-polarised): 73 s on 16 vCPUs (Intel Xeon)."]}}